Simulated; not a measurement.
{"formula": "WO2", "space_group": "P2_1/c", "property": "relaxed structure and ground state", "method": {"name": "PBEsol", "program": "VASP 6.6.1", "in_general": "The crystal is relaxed with density functional theory in VASP, a plane-wave PAW code, using PBEsol, a GGA functional, with spin. DFT starts from a learned potential's guess (PET-MAD or PET-OMat) where that lies near the starting structure, and from the starting structure too where the guess goes far. A few collinear magnetic orders are tried wherever a moment survives, and the relaxation keeps the starting symmetry unless such an order lowers it. All this is at 0 K, for perfectly ordered crystals, without zero-point energy, spin–orbit coupling, a Hubbard U or long-range dispersion forces. VASP gives the energies, forces and stresses, and our own optimiser moves the atoms and the cell, with the stress corrected for the finite cutoff."}, "values": {"volume_Å3_per_atom": 11.03, "density_g_per_cm3": 10.83, "formation_energy_eV_per_atom": -2.01, "band_gap_eV": 0.0, "magnetic_order": "none"}, "structure": {"cell": {"a": 5.563, "b": 4.901, "c": 5.657, "beta": 120.87}, "sites": [["W", "4e", 0.2309, 0.006, 0.2174], ["O", "4e", 0.1127, 0.7207, 0.3791], ["O", "4e", 0.3909, 0.1997, 0.5935]], "relaxed_in": "PBEsol", "starting_structure": "a guess that was made from an entry of the Crystallography Open Database, and that a learned potential may have relaxed", "before_relaxation": {"space_group": "P2_1/c", "cell": {"a": 5.564, "b": 4.899, "c": 5.664, "beta": 120.44}, "sites": [["W", "4e", 0.2309, 0.0088, 0.2162], ["O", "4e", 0.1138, 0.7212, 0.3793], ["O", "4e", 0.3901, 0.1981, 0.5916]]}}, "notes_on_the_results": {"notes": ["Relaxed WO₂: space group P2_1/c, 12 atoms in the primitive cell, 11.03 Å³ per atom, 10.83 g/cm³", "Neighbours: W has 6 O at 1.96 to 2.07 Å and 1 W at 2.48 Å [WO₆ octahedron, angles 83 to 103°]. O1 has 3 W (1 at 1.96, 1 at 2.00 and 1 at 2.01 Å). O2 has 3 W (1 at 2.00 and 2 at 2.07 Å).", "Formation energy: −2.010 eV per atom, from bcc W (space group Im-3m) and O₂ molecules.", "Magnetism: no moments. No lower state came from starting with parallel or opposed spins.", "Band gap (PBEsol): none, so it is a metal. Its electrons could fill whole bands, but these overlap the next by at least 0.94 eV. The density of states at the Fermi level, averaged over about 0.1 eV, is 0.14 per eV per atom."]}, "run_times": {"this_calculation": ["The learned potential PET-MAD, first guess at the structure, which DFT may not use (12 atoms): 10 s on 4 vCPUs (Intel Xeon).", "VASP, PBEsol single point, 8 runs (12 atoms): from 24 s (32 k-points, spin-polarised, light settings) to 1.8 min (336 k-points) on 16 vCPUs, summing to 6.5 min.", "VASP, PBEsol single point, 2 runs (24 atoms, 48 k-points, spin-polarised, light settings): 4.9 to 5.5 min each on 32 vCPUs (Intel Xeon).", "The learned potential PET-OMat, finite-difference Hessian to precondition DFT's relaxation (12 atoms): 7 s on 4 vCPUs (Intel Xeon).", "VASP, PBEsol relaxation (12 atoms, 144 k-points, 6 steps): 4.4 min on 16 vCPUs (AMD EPYC).", "VASP, PBEsol single point with band energies (12 atoms, 320 k-points, bands at 281 k-points): 6.0 min on 16 vCPUs (AMD EPYC).", "Together these used 10 vCPU-hours."]}}